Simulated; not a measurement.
{"formula": "Cs8O3I2", "space_group": "C2/m", "property": "orbital make-up of the electronic states", "method": {"name": "r²SCAN+rVV10, with Löwdin's projections of the states", "program": "our DFT code", "known_error": "In our tests on 61 crystals, our DFT code and VASP agreed within 0.05 eV on a centre and 1 point on a share nine times in ten, but another choice of orbitals often changes a share by 10 to 60% of itself, and typically moves a centre by 0.1 eV, or by 0.3 for an early metal's d and 0.7 for a metal's p."}, "notes": ["Our DFT code projects the states on free atoms' orbitals, made orthogonal by Löwdin's method, and our own script averages over energy, so counts and shares are approximate.", "A shell's centre is the mean energy of the middle 80% of its filled states, over all its element's atoms, and its marks are the means around their 10% and 90% points. Its count includes its share of the bonds, so a formally empty shell has one too.", "What a shell has below the lowest energy that is counted, as in the 2s bands of N, O and F, is left out, so its count can be short.", "Energies are from the valence-band top, and states are counted down to −12 eV, or −17 for Cs 5p. A shell may have gaps between its marks, so its centre is a mean and needn't be a level. Weight in a distant band can pull a mark far out, and the centre too.", "The shares of the highest filled and the lowest empty state are means over any states that are degenerate with them. Those within 0.3 eV can differ, since a flatter band nearby can outweigh that state.", "The empty d shell of Cs isn't projected on, so the other atoms' shares take in part of that weight.", "These states are calculated without spin–orbit coupling, which would split Cs 5p and I 5p.", "The remaining notes are on the crystal's structure and ground state.", "The gap in r²SCAN+rVV10 is typically 20 to 30% too narrow, by our tests."], "caution": "Some of these results are doubtful; see the notes after them.", "structure": {"cell": {"a": 17.945, "b": 8.565, "c": 7.583, "beta": 106.02}, "sites": [["Cs", "4i", 0.0907, 0, 0.3928], ["Cs", "4i", 0.3922, 0, 0.499], ["Cs", "8j", 0.0849, 0.2247, 0.8759], ["O", "2a", 0, 0, 0], ["O", "4h", 0, 0.2597, 0.5], ["I", "4i", 0.2653, 0, 0.8296]], "relaxed_in": "r²SCAN+rVV10", "starting_structure": "a calculated one from the Alexandria database"}, "values": {"filled_shells": {"Cs 5p": {"electrons_per_atom": 5.9, "centre_eV": -8.7, "lower_mark_eV": -9.4, "upper_mark_eV": -8.2}, "O 2p": {"electrons_per_atom": 5.4, "centre_eV": -0.29, "lower_mark_eV": -0.8, "upper_mark_eV": -0.1}, "I 5p": {"electrons_per_atom": 5.7, "centre_eV": -2.83, "lower_mark_eV": -2.9, "upper_mark_eV": -2.6}}, "shares_within_0.3_eV_of_the_valence_band_top_percent": {"O 2p": 88, "the rest": 11}, "shares_within_0.3_eV_of_the_conduction_band_bottom_percent": {"O 2p": 1, "I 5p": 1, "the rest": 98}, "shares_of_the_highest_filled_state_percent": {"O 2p": 90, "the rest": 9}, "shares_of_the_lowest_empty_state_percent": {"the rest": 100}}, "ground_state": {"method": "r²SCAN+rVV10", "program": "our DFT code", "energy_above_hull_meV_per_atom": 82, "magnetic_order": "none"}, "notes_on_the_results": {"notes": ["The highest energy at which Cs 5p holds most of the states is −8.13 eV, and the next band begins 5.15 eV above that.", "The rest of the states lies in shells that aren't named, such as most elements' outer s, or in no orbital, as between the atoms. At the conduction-band bottom it is so large that the named shells are a poor description. Most metals' empty p shells aren't projected on, so their neighbours' counts and shares take in part of that weight."]}, "run_times": {"this_property": ["Our DFT code, r²SCAN+rVV10 single point with density of states (13 atoms, 4×4×4 k-mesh, 8×8×8 k-mesh for the density of states): 67 s on 16 vCPUs (Intel Xeon)."]}}